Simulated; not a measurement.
{"material": "amorphous Y₁O₁.₀₉N₀.₂₇ on monolayer WSe₂", "family": "amorphous insulators on monolayer channels", "design": {"channel": "WSe2", "host": "Y", "guest": null, "share": 0.4, "nitrogen": 0.2}, "what": "one periodic stack of partly crystallised Y₁O₁.₀₉N₀.₂₇ and monolayer WSe₂, with two interfaces", "formula": "W12Y50H8N14O58Se24", "method": "A stack is periodic, with one perfect trigonal prismatic sheet of 12 formula units between the two faces of a film of the insulator. The film was melted and quenched alone by the learned potential PET-MAD, with every mass set to 25 u, and four hydrogens on each face, which extra anions balance (two H₂O in an oxide). Restraints kept it within 21 Å, the anions apart, and each hydrogen on an anion near its face. That potential, with D3's dispersion, laid the sheet on the film and set the stack's height. Then r²SCAN+rVV10 relaxed its atoms for up to about eight steps at Γ, and r²SCAN at one other k-point lined up the sheet and the film's middle by the potentials at their atoms. The insulator's edges are medians over 6 cells of the glass alone, which PET-MAD quenched and r²SCAN relaxed. They are from PBE0 with 1/ε∞ of exact exchange, in one snapshot of PET-MAD's zero-point and 300 K vibrations. The sheet is cut from the 2H crystal, as r²SCAN+rVV10 relaxes that. Its edges are the free sheet's in HSE06, each moved as spin–orbit coupling moves r²SCAN's. The code is our DFT code, but for the crystal, the spin–orbit shifts and the glass's ε∞, which are VASP's.", "check_against_measurements": {"summary": "This method failed its check, against 20 barriers for holes by photoemission on MoS₂ and WS₂ of one or more layers. A change of insulator was 1.31 eV off (root mean square), where 0.5 was allowed and predicting no change gives 1.28. The values were 1.0 eV off, and the worst, one each of TiO₂ and ZnO, 2.5 eV. Three changes of channel on silica were 0.95 eV off, against 0.57. Six conduction edges by internal photoemission were from 0.4 eV too low to 1.4 eV too high. These figures are from before hydrogen was tethered to the anions in the melt. The channel's gap, which the barrier for electrons subtracts, is unchecked, as are the density, the permittivity and the bonds.", "properties": {}}, "caveats": ["The barriers rest on the dipoles of the film's faces, which the potential and the assumed amount of hydrogen set, and the standard errors leave that out. The potential feels no long-range field, and nothing keeps a film unpolarised. So a stack's barriers are for the film's middle, between faces whose own can differ by 2 eV. An insulator that is grown on a sheet may meet it quite differently, and its screening of the sheet's gap isn't included.", "A stack has a gap if r²SCAN gives it over 0.3 eV at its one k-point. The others are averaged in, and the mean is unsound if they are the majority.", "By our own rule, a cell is partly crystallised if its cations' strongest Bragg peak is over half a perfect crystal's. Glassy ones have 0.15 to 0.4 of it, and some lie between.", "The hybrid's gaps of these glasses can miss those of real films by about 2 eV either way. Silica's is 9.9 eV against a measured 8.9 (Afanas'ev and Stesmans, 2000).", "The quick quench leaves defects in some films, such as molecules of water, or silicon with under four anions."], "this_stack": {"electron_barrier_ev": 2.07, "hole_barrier_ev": -0.033, "r2scan_gap_at_one_k_point_ev": 0.997}, "mean_of_all_stacks": {"electron_barrier_ev": 2.386, "hole_barrier_ev": -0.349, "percent_with_a_gap": 56.25}, "partly_crystallised": true, "strongest_bragg_peak_of_the_cations": 0.584, "closest_pair_across_without_hydrogen": {"atoms": "Se–O", "angstrom": 2.91}, "hydrogens_on_no_anion": 0, "oxygens_with_two_or_more_hydrogens": 0, "quench_ps": 14.7, "structure_from_learned_potential": {"lattice_angstrom": [[11.424, 0.0, 0.0], [-5.712, 9.894, 0.0], [0.0, 0.0, 26.152]], "sites_fractional": [["W", 0.1652, 0.6942, 0.0607], ["Se", 0.8328, 0.36, 0.9973], ["Se", 0.8337, 0.3618, 0.1248], ["W", 0.3321, 0.0304, 0.0622], ["Se", 0.9996, 0.6941, 0.9969], ["Se", 0.9992, 0.6941, 0.1239], ["W", 0.1659, 0.1943, 0.0618], ["Se", 0.8319, 0.8608, 0.9971], ["Se", 0.8296, 0.8609, 0.1225], ["W", 0.3343, 0.5276, 0.0611], ["Se", 0.0008, 0.1946, 0.9972], ["Se", 0.9985, 0.1936, 0.1252], ["W", 0.5005, 0.861, 0.0614], ["Se", 0.1665, 0.5275, 0.9979], ["Se", 0.1663, 0.5265, 0.1232], ["W", 0.499, 0.3621, 0.0615], ["Se", 0.1664, 0.0281, 0.9977], ["Se", 0.1632, 0.0258, 0.1253], ["W", 0.664, 0.693, 0.0604], ["Se", 0.3323, 0.3601, 0.9978], ["Se", 0.3328, 0.3613, 0.1254], ["W", 0.8335, 0.0292, 0.0607], ["Se", 0.4986, 0.6946, 0.9971], ["Se", 0.4992, 0.6942, 0.1251], ["W", 0.6671, 0.1953, 0.0618], ["Se", 0.3333, 0.8641, 0.9992], ["Se", 0.3325, 0.8618, 0.1244], ["W", 0.8326, 0.5269, 0.0607], ["Se", 0.4991, 0.1953, 0.9988], ["Se", 0.5001, 0.1964, 0.1254], ["W", 0.9986, 0.8607, 0.0606], ["Se", 0.6656, 0.5265, 0.9966], ["Se", 0.6669, 0.5284, 0.1247], ["W", 0.9983, 0.3592, 0.0611], ["Se", 0.6664, 0.0277, 0.9983], ["Se", 0.6666, 0.0278, 0.1248], ["Y", 0.2078, 0.6574, 0.3111], ["O", 0.6518, 0.9532, 0.6128], ["N", 0.5267, 0.2594, 0.3214], ["Y", 0.1471, 0.471, 0.431], ["Y", 0.5727, 0.9889, 0.5345], ["Y", 0.2164, 0.3818, 0.5537], ["N", 0.9442, 0.8421, 0.2311], ["O", 0.576, 0.1774, 0.5701], ["Y", 0.5085, 0.5904, 0.4854], ["Y", 0.031, 0.347, 0.6711], ["Y", 0.7347, 0.4713, 0.8308], ["O", 0.5272, 0.2594, 0.8044], ["O", 0.2011, 0.9819, 0.8519], ["Y", 0.3009, 0.7903, 0.7465], ["Y", 0.1234, 0.9912, 0.5587], ["Y", 0.3042, 0.1906, 0.816], ["O", 0.4918, 0.7801, 0.4952], ["N", 0.9297, 0.1117, 0.6777], ["O", 0.4298, 0.2732, 0.6523], ["O", 0.8183, 0.4747, 0.2674], ["O", 0.8584, 0.8646, 0.7787], ["O", 0.3005, 0.5192, 0.2812], ["O", 0.7797, 0.3028, 0.4191], ["Y", 0.1249, 0.3075, 0.3196], ["O", 0.2061, 0.6885, 0.2271], ["N", 0.55, 0.6577, 0.3954], ["Y", 0.5037, 0.8401, 0.4129], ["O", 0.2278, 0.3616, 0.6434], ["O", 0.2432, 0.6671, 0.6695], ["Y", 0.4514, 0.7606, 0.6374], ["N", 0.9547, 0.6259, 0.8134], ["Y", 0.2938, 0.1263, 0.3137], ["N", 0.0409, 0.2221, 0.4271], ["O", 0.6073, 0.5477, 0.282], ["Y", 0.746, 0.4731, 0.4532], ["O", 0.7281, 0.6456, 0.4866], ["Y", 0.7591, 0.3811, 0.6175], ["O", 0.0866, 0.3157, 0.7527], ["Y", 0.5607, 0.7151, 0.3039], ["N", 0.2328, 0.597, 0.7879], ["O", 0.4136, 0.3913, 0.5467], ["Y", 0.5341, 0.4503, 0.3609], ["O", 0.0711, 0.1609, 0.5464], ["O", 0.2927, 0.0596, 0.3912], ["N", 0.7114, 0.5347, 0.7523], ["O", 0.3739, 0.6001, 0.5727], ["O", 0.5496, 0.0721, 0.8943], ["O", 0.3297, 0.7289, 0.9008], ["N", 0.8897, 0.2874, 0.6036], ["Y", 0.6158, 0.3591, 0.2483], ["Y", 0.0123, 0.4331, 0.7975], ["Y", 0.8928, 0.3162, 0.522], ["O", 0.093, 0.4103, 0.8738], ["O", 0.7965, 0.8246, 0.3255], ["Y", 0.5261, 0.1622, 0.402], ["Y", 0.5336, 0.0016, 0.2854], ["Y", 0.3383, 0.9075, 0.8808], ["Y", 0.2511, 0.2347, 0.4338], ["O", 0.3043, 0.3131, 0.3569], ["N", 0.5242, 0.3425, 0.4435], ["O", 0.112, 0.1256, 0.2832], ["Y", 0.8599, 0.4248, 0.3425], ["Y", 0.9319, 0.0327, 0.4789], ["O", 0.1069, 0.4791, 0.5147], ["O", 0.8995, 0.1726, 0.313], ["O", 0.9374, 0.6206, 0.6334], ["Y", 0.549, 0.3383, 0.7261], ["Y", 0.4747, 0.4791, 0.6252], ["N", 0.2137, 0.0048, 0.6334], ["O", 0.0729, 0.7429, 0.3026], ["O", 0.4682, 0.936, 0.6893], ["O", 0.756, 0.9434, 0.4261], ["O", 0.6052, 0.0411, 0.3654], ["O", 0.2682, 0.0955, 0.4963], ["O", 0.7387, 0.0708, 0.7662], ["O", 0.4651, 0.0072, 0.4646], ["O", 0.811, 0.4519, 0.5317], ["O", 0.1082, 0.7873, 0.5412], ["O", 0.6347, 0.2299, 0.6809], ["Y", 0.9175, 0.604, 0.7198], ["Y", 0.3216, 0.4943, 0.74], ["Y", 0.2746, 0.7035, 0.5244], ["O", 0.295, 0.3382, 0.8668], ["O", 0.8998, 0.8876, 0.5625], ["Y", 0.0467, 0.8668, 0.7939], ["O", 0.3002, 0.4361, 0.4656], ["Y", 0.8249, 0.1395, 0.3892], ["Y", 0.8832, 0.9901, 0.2704], ["O", 0.245, 0.7185, 0.4401], ["Y", 0.9403, 0.0861, 0.7595], ["Y", 0.1463, 0.8462, 0.2306], ["O", 0.4208, 0.7927, 0.3303], ["N", 0.7933, 0.5702, 0.376], ["Y", 0.4362, 0.0768, 0.6361], ["Y", 0.8721, 0.0573, 0.5963], ["O", 0.416, 0.9449, 0.8049], ["Y", 0.85, 0.675, 0.2922], ["N", 0.0723, 0.4671, 0.3521], ["Y", 0.4683, 0.249, 0.5213], ["O", 0.6462, 0.1805, 0.2331], ["O", 0.7919, 0.0933, 0.5174], ["Y", 0.8494, 0.6707, 0.56], ["Y", 0.2079, 0.1719, 0.6819], ["Y", 0.3192, 0.5675, 0.8595], ["O", 0.9228, 0.4245, 0.7167], ["O", 0.797, 0.3285, 0.8314], ["O", 0.4802, 0.5901, 0.8034], ["Y", 0.6203, 0.1275, 0.8147], ["O", 0.116, 0.7982, 0.7244], ["O", 0.3337, 0.9917, 0.265], ["Y", 0.6526, 0.695, 0.7551], ["O", 0.6753, 0.5251, 0.6045], ["O", 0.005, 0.9002, 0.4468], ["N", 0.505, 0.6321, 0.6882], ["O", 0.1335, 0.0731, 0.7606], ["O", 0.3712, 0.8709, 0.5829], ["Y", 0.6968, 0.0779, 0.6863], ["Y", 0.7877, 0.7659, 0.407], ["Y", 0.1995, 0.9005, 0.4482], ["Y", 0.1525, 0.7773, 0.6333], ["O", 0.3509, 0.3136, 0.7444], ["O", 0.6516, 0.9048, 0.261], ["H", 0.3082, 0.5144, 0.2447], ["H", 0.2168, 0.64, 0.1992], ["H", 0.8937, 0.8046, 0.1976], ["H", 0.7236, 0.1932, 0.2142], ["H", 0.6024, 0.1123, 0.9244], ["H", 0.0256, 0.6431, 0.8411], ["H", 0.0389, 0.3901, 0.904], ["H", 0.2168, 0.3019, 0.8888]]}, "structure_after_r2scan": {"lattice_angstrom": [[11.424, 0.0, 0.0], [-5.712, 9.894, 0.0], [0.0, 0.0, 26.152]], "sites_fractional": [["W", 0.1858, 0.7284, 0.058], ["Se", 0.8513, 0.3951, 0.9945], ["Se", 0.8529, 0.3961, 0.1229], ["W", 0.352, 0.0646, 0.0598], ["Se", 0.0192, 0.7294, 0.9943], ["Se", 0.0201, 0.7294, 0.1218], ["W", 0.1858, 0.2293, 0.0589], ["Se", 0.8528, 0.8962, 0.9942], ["Se", 0.8523, 0.8971, 0.1218], ["W", 0.3534, 0.5634, 0.0577], ["Se", 0.0203, 0.2292, 0.9944], ["Se", 0.0188, 0.2294, 0.1227], ["W", 0.52, 0.8956, 0.0587], ["Se", 0.1856, 0.5626, 0.9939], ["Se", 0.1858, 0.5605, 0.1207], ["W", 0.5192, 0.397, 0.0589], ["Se", 0.1864, 0.0633, 0.9949], ["Se", 0.1839, 0.062, 0.1236], ["W", 0.6853, 0.73, 0.0583], ["Se", 0.3526, 0.3955, 0.9945], ["Se", 0.3525, 0.3972, 0.1226], ["W", 0.8535, 0.0632, 0.0583], ["Se", 0.5192, 0.7304, 0.9937], ["Se", 0.5188, 0.7289, 0.1226], ["W", 0.6856, 0.2295, 0.0594], ["Se", 0.353, 0.8984, 0.9963], ["Se", 0.3525, 0.8957, 0.1226], ["W", 0.8528, 0.5623, 0.0586], ["Se", 0.5185, 0.2301, 0.9957], ["Se", 0.5195, 0.2315, 0.1235], ["W", 0.0191, 0.8964, 0.0585], ["Se", 0.6859, 0.5628, 0.9947], ["Se", 0.6868, 0.5639, 0.1226], ["W", 0.0183, 0.3948, 0.0582], ["Se", 0.6872, 0.0631, 0.9955], ["Se", 0.6867, 0.0621, 0.1226], ["Y", 0.2006, 0.6436, 0.3102], ["O", 0.6493, 0.9413, 0.6127], ["N", 0.5222, 0.2458, 0.3244], ["Y", 0.1397, 0.4623, 0.4326], ["Y", 0.5677, 0.9764, 0.535], ["Y", 0.2101, 0.3726, 0.5545], ["N", 0.9288, 0.8266, 0.2283], ["O", 0.5729, 0.165, 0.5709], ["Y", 0.5027, 0.5773, 0.4857], ["Y", 0.0277, 0.337, 0.6721], ["Y", 0.7299, 0.4637, 0.8294], ["O", 0.5217, 0.253, 0.8038], ["O", 0.201, 0.9735, 0.852], ["Y", 0.2981, 0.7811, 0.7451], ["Y", 0.1185, 0.9812, 0.5579], ["Y", 0.2984, 0.1844, 0.8159], ["O", 0.4873, 0.7669, 0.4963], ["N", 0.9337, 0.1023, 0.6772], ["O", 0.4251, 0.265, 0.6506], ["O", 0.807, 0.4556, 0.2683], ["O", 0.8548, 0.8547, 0.7781], ["O", 0.301, 0.5126, 0.2835], ["O", 0.7696, 0.2903, 0.4198], ["Y", 0.1093, 0.2868, 0.327], ["O", 0.2053, 0.69, 0.2258], ["N", 0.5439, 0.6451, 0.3955], ["Y", 0.4924, 0.8254, 0.4141], ["O", 0.2227, 0.3519, 0.6433], ["O", 0.24, 0.6621, 0.67], ["Y", 0.4484, 0.7527, 0.6386], ["N", 0.9488, 0.6189, 0.8137], ["Y", 0.2858, 0.1147, 0.3172], ["N", 0.0375, 0.2101, 0.4221], ["O", 0.5977, 0.531, 0.2826], ["Y", 0.7416, 0.4632, 0.4538], ["O", 0.7237, 0.6351, 0.4867], ["Y", 0.755, 0.3755, 0.6201], ["O", 0.0807, 0.3069, 0.754], ["Y", 0.5493, 0.6993, 0.3057], ["N", 0.2293, 0.5913, 0.7898], ["O", 0.4085, 0.3871, 0.5466], ["Y", 0.5264, 0.4381, 0.363], ["O", 0.0673, 0.1522, 0.5451], ["O", 0.289, 0.0488, 0.3937], ["N", 0.7069, 0.5264, 0.7517], ["O", 0.3665, 0.5907, 0.5748], ["O", 0.5457, 0.0707, 0.8917], ["O", 0.3339, 0.7255, 0.9059], ["N", 0.8788, 0.2724, 0.6069], ["Y", 0.603, 0.3405, 0.2515], ["Y", 0.0072, 0.4242, 0.7979], ["Y", 0.8838, 0.3045, 0.5254], ["O", 0.0887, 0.4066, 0.8764], ["O", 0.7872, 0.8076, 0.3262], ["Y", 0.5209, 0.1515, 0.4046], ["Y", 0.5239, 0.9884, 0.2875], ["Y", 0.3391, 0.9001, 0.878], ["Y", 0.2487, 0.2241, 0.4367], ["O", 0.2987, 0.2991, 0.359], ["N", 0.5184, 0.3355, 0.4452], ["O", 0.0996, 0.1064, 0.2873], ["Y", 0.8526, 0.4101, 0.3436], ["Y", 0.9296, 0.0255, 0.4778], ["O", 0.0975, 0.4663, 0.5164], ["O", 0.8853, 0.1594, 0.3143], ["O", 0.931, 0.6123, 0.6336], ["Y", 0.542, 0.3312, 0.7252], ["Y", 0.4673, 0.4714, 0.6256], ["N", 0.2085, 0.9953, 0.6327], ["O", 0.0621, 0.7274, 0.3014], ["O", 0.4673, 0.93, 0.689], ["O", 0.7505, 0.9305, 0.4267], ["O", 0.5946, 0.0265, 0.3674], ["O", 0.2736, 0.0905, 0.4993], ["O", 0.7369, 0.0646, 0.7637], ["O", 0.4548, 0.9884, 0.4649], ["O", 0.8016, 0.4392, 0.533], ["O", 0.107, 0.7783, 0.5417], ["O", 0.6292, 0.222, 0.6827], ["Y", 0.9145, 0.5986, 0.7203], ["Y", 0.3172, 0.4845, 0.742], ["Y", 0.2709, 0.6916, 0.5264], ["O", 0.2749, 0.3288, 0.8639], ["O", 0.8951, 0.8765, 0.563], ["Y", 0.0437, 0.8591, 0.7946], ["O", 0.291, 0.4263, 0.4667], ["Y", 0.8124, 0.125, 0.3912], ["Y", 0.8713, 0.9741, 0.2734], ["O", 0.2419, 0.7054, 0.4419], ["Y", 0.9359, 0.0761, 0.7592], ["Y", 0.1353, 0.8385, 0.2331], ["O", 0.4111, 0.7806, 0.3308], ["N", 0.787, 0.5578, 0.3762], ["Y", 0.4321, 0.0676, 0.6364], ["Y", 0.8691, 0.0449, 0.596], ["O", 0.4171, 0.9337, 0.8037], ["Y", 0.8375, 0.6569, 0.293], ["N", 0.0656, 0.4572, 0.3531], ["Y", 0.4707, 0.2489, 0.5255], ["O", 0.6331, 0.1635, 0.2308], ["O", 0.7875, 0.0838, 0.5169], ["Y", 0.8432, 0.6603, 0.5605], ["Y", 0.201, 0.1608, 0.6814], ["Y", 0.3168, 0.5638, 0.8601], ["O", 0.922, 0.4194, 0.7171], ["O", 0.7916, 0.32, 0.8314], ["O", 0.4782, 0.5816, 0.8059], ["Y", 0.6172, 0.122, 0.8108], ["O", 0.1138, 0.7913, 0.7254], ["O", 0.3261, 0.9855, 0.2657], ["Y", 0.6479, 0.6865, 0.7559], ["O", 0.6663, 0.5119, 0.6039], ["O", 0.0079, 0.8954, 0.4504], ["N", 0.4984, 0.6214, 0.6904], ["O", 0.1296, 0.0646, 0.7614], ["O", 0.3692, 0.8604, 0.5836], ["Y", 0.6972, 0.0739, 0.6838], ["Y", 0.7817, 0.7542, 0.4083], ["Y", 0.2034, 0.8921, 0.4517], ["Y", 0.1477, 0.7694, 0.633], ["O", 0.3442, 0.3041, 0.7441], ["O", 0.6434, 0.8926, 0.2631], ["H", 0.3107, 0.4875, 0.2492], ["H", 0.2471, 0.6582, 0.2022], ["H", 0.8547, 0.772, 0.202], ["H", 0.7255, 0.1875, 0.2245], ["H", 0.6036, 0.1253, 0.9188], ["H", 0.0268, 0.6381, 0.8384], ["H", 0.033, 0.4025, 0.9046], ["H", 0.1861, 0.303, 0.8774]]}, "definitions": "The barrier for holes is the channel's valence edge less the insulator's, and that for electrons is the insulator's conduction edge less the channel's. By our own rule, the glass's valence edge passes over one filled level for every 20 anions, which in oxides usually puts it 0.2 to 0.7 eV under the highest, and with nitrogen can put it further. Its conduction edge passes over up to as many empty levels that are spread over fewer than ten atoms.", "run_times": ["r²SCAN and HSE06 on the channel in our DFT code, 2 runs (3 to 12 atoms): 24 to 45 s each on 16 vCPUs (AMD EPYC, Intel Xeon).", "melt, quench and vibrations of the glass with PET-MAD, 6 runs (97 atoms): 2,168 to 2,797 s each on 4 vCPUs (AMD EPYC).", "r²SCAN relaxation of the glass in our DFT code, 6 runs (97 atoms): 116 to 589 s each on 16 vCPUs (AMD EPYC, Intel Xeon).", "levels of the glass in our DFT code, once with HSE06 and twice with dielectric-dependent PBE0, 6 runs (97 atoms): 223 to 347 s each on 16 vCPUs (AMD EPYC).", "melt and quench of the film with PET-MAD, 16 runs (130 atoms): 1,766 to 2,475 s each on 4 vCPUs (AMD EPYC).", "relaxation of the sheet on the film with PET-MAD and D3, 16 runs (166 atoms): 445 to 884 s each on 4 vCPUs (AMD EPYC).", "r²SCAN+rVV10 relaxation of the stack in our DFT code, 16 runs (166 atoms): 114 to 439 s each on 16 vCPUs (AMD EPYC, Intel Xeon)."]}